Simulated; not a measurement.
{"formula": "BaCuCo2F8", "space_group": "P-1", "property": "magnetic ordering temperature, exchange couplings and magnons", "method": {"name": "r²SCAN+U (U = 2.3 eV on Co) fit to collinear orders' energies, with a classical Monte Carlo", "program": "The DFT code and UppASD 6.0.2", "known_error": "On oxides and fluorides with a U it was mostly too low, and came within a quarter of the measured ordering temperature for 7 of 9 in our first test but only 1 of 11 in a second, where it gave 0.1 to 2 times the measured one, and it was far too high for a ferromagnetic iodide."}, "notes": ["The couplings are from the energies of collinear orders, with the relaxed crystal held. 27 runs were made, in cells of up to 24 atoms. The k-meshes have 30 to 60 points.", "The Curie–Weiss temperature is much rougher than an ordering temperature, and can have the wrong sign where couplings compete.", "With a U the couplings and magnons may still be too strong. Classical spins order too low, which can hide that in the temperature.", "The remaining notes are on the crystal's structure and ground state.", "r²SCAN+U can choose the wrong magnetic order, or give one to a crystal that really has none."], "caution": "Some of these results are doubtful; see the notes after them.", "values": {"neel_temperature_K": null}, "structure": {"cell": {"a": 4.56, "b": 5.133, "c": 7.534, "alpha": 94.64, "beta": 91.17, "gamma": 96.55}, "sites": [["Ba", "1a", 0, 0, 0], ["Cu", "1b", 0, 0, 0.5], ["Co", "2i", 0.4742, 0.5317, 0.6934], ["F", "2i", 0.1356, 0.2273, 0.3235], ["F", "2i", 0.1517, 0.2426, 0.7102], ["F", "2i", 0.3568, 0.717, 0.4836], ["F", "2i", 0.4392, 0.7282, 0.9227]], "relaxed_in": "r²SCAN+U (U = 2.3 eV on Co)", "starting_structure": "a calculated one from the Alexandria database"}, "ground_state": {"method": "r²SCAN+U", "program": "dft", "energy_above_hull_meV_per_atom": 109, "magnetic_order": "antiferromagnetic"}, "notes_on_the_results": {"notes": ["This fit gave KCuF₃ five times its measured temperature, so with spins on Cu none of the figures below is given as a value.", "They are fitted to E = −Σ J e·e over pairs of unit vectors, so a positive J favours parallel spins. There are 16 couplings, out to 6.5 Å, which take in those of longer bonds. Of the couplings, 4 are too small to tell from none, and taken as none. The fit has no separate term for 2 bonds within that reach, the shortest at 5.69 Å, so their couplings are either missing or taken in by others. The fit misses the energies by 0.03 meV per spin, where those energies span 8.1 meV per spin. The spins are Cu 1.0 and Co 3.0 μB, by the orders' net moments.", "The chief couplings in meV, each with the first atom's number of such neighbours and how their spins lie: Co–Co +3.44 (1 at 2.92 Å, parallel), −0.60 (1 at 4.66 Å, opposed), −0.35 (1 at 5.13 Å, opposed), −0.11 (1 at 5.80 Å, opposed), −0.06 (1 at 6.37 Å, parallel), +0.07 (1 at 6.39 Å, parallel), −0.06 (2 at 6.47 Å, parallel); Cu–Co −2.09 (2 at 3.48 Å, opposed), −3.37 (2 at 3.61 Å, opposed), +0.06 (2 at 3.77 Å, parallel), +0.23 (2 at 4.04 Å, parallel); Cu–Cu −0.09 (2 at 6.47 Å, parallel).", "All of one atom's couplings add up to: Cu +11.3, Co +10.1 meV. In such a sum each counts as positive where it favours this order. In the model, parallel spins lie 8.0 meV per spin above this order, with the structure held.", "In the model this order is stable against every small turn, so no spiral, canting or other order lies lower.", "In a classical Monte Carlo (UppASD) it orders at 19 K, against 41 K in mean field. The Curie–Weiss temperature is −4.4 K for these classical spins.", "Magnons, by UppASD's linear spin-wave theory without anisotropy: their band is 22 meV wide, and long waves travel at 1.6 km/s in the fastest direction and 0.54 in the slowest.", "With the same couplings, quantum spins that all had one S would have mean-field and Curie–Weiss temperatures (S + 1)/S times as large as these classical ones. But the model's moments differ in size, and if the real spins do too, no such factor holds.", "The remaining notes are on the crystal's structure and ground state.", "The crystal has moments on Cu, which has no U, and in our tests on such compounds the gap in r²SCAN+U was typically a third of HSE06's."]}, "run_times": {"this_property": ["r²SCAN+U single point, 24 runs (24 atoms, spin-polarised): from 11 s (32 k-points) to 23 s (36 k-points) on 16 vCPUs (AMD EPYC), summing to 6.8 min.", "r²SCAN+U single point, 3 runs (12 atoms, 60 k-points, spin-polarised): 26 to 50 s each on 4 vCPUs (AMD EPYC), summing to 1.7 min.", "UppASD, classical Heisenberg Monte Carlo temperature scan with the model's ground state and spin waves (6 spins and 34 couplings per cell, supercells of some thousands of spins): 18 s on 16 vCPUs (Intel Xeon).", "Together these used 2.0 vCPU-hours."]}}